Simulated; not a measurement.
{"formula": "C4H9NOS2", "space_group": "P-1", "property": "Bader charges", "method": {"name": "r²SCAN+rVV10, with Bader's analysis of the density", "program": "our DFT code", "known_error": "In our tests on over 100 crystals, our DFT code's and VASP's mean charges of an element differed by 0.01 e in the median, and by about 0.3 e at most, in perchlorates, where our DFT code's match a calculation with all the electrons."}, "notes": ["Sites are numbered by element in the order of the structure's list, and are given only where an element's atoms differ by 0.05 e or more.", "A Bader charge is not an oxidation state: in a salt it's usually smaller, and in an alloy it also counts how the atoms share the space.", "Our own script averages the atoms' charges, and gives any maximum of the density on a bond between two like atoms of a non-metal or metalloid to those atoms.", "The remaining notes are on the crystal's structure and ground state.", "In a crystal of molecules, the gap in r²SCAN+rVV10 was typically 35 to 45% narrower than by G₀W₀ in our tests."], "values": {"mean_charges_e": {"C": 0.08, "H": 0.13, "O": -0.82, "N": -0.59, "S": -0.03}, "charges_of_unlike_sites_e": {"C1": -0.08, "C2": 0.24, "C3": -0.09, "C4": 0.23, "H1": 0.05, "H2": 0.08, "H3": 0.08, "H4": 0.05, "H5": 0.1, "H6": 0.07, "H7": 0.07, "H8": 0.61, "H9": 0.07, "S1": -0.06, "S2": -0.01}, "mean_basin_volumes_Å3": {"C": 8.3, "H": 5.7, "O": 16.0, "N": 9.5, "S": 25.7}}, "structure": {"cell": {"a": 6.489, "b": 6.746, "c": 8.058, "alpha": 110.41, "beta": 94.05, "gamma": 94}, "sites": [["C", "2i", 0.0537, 0.4159, 0.2233], ["C", "2i", 0.1938, 0.2183, 0.4537], ["C", "2i", 0.2253, 0.3781, 0.1007], ["C", "2i", 0.4181, 0.0835, 0.2125], ["H", "2i", 0.0868, 0.5563, 0.845], ["H", "2i", 0.0983, 0.5563, 0.3423], ["H", "2i", 0.1366, 0.1699, 0.5592], ["H", "2i", 0.1797, 0.2429, 0.9773], ["H", "2i", 0.2556, 0.3853, 0.5094], ["H", "2i", 0.2595, 0.5208, 0.0684], ["H", "2i", 0.2922, 0.9949, 0.1097], ["H", "2i", 0.4067, 0.8479, 0.4477], ["H", "2i", 0.4431, 0.9999, 0.8127], ["O", "2i", 0.3008, 0.8741, 0.3648], ["N", "2i", 0.3635, 0.0922, 0.388], ["S", "2i", 0.0293, 0.8013, 0.7047], ["S", "2i", 0.4744, 0.342, 0.198]], "relaxed_in": "r²SCAN+rVV10", "starting_structure": "a measured one from the Crystallography Open Database"}, "ground_state": {"method": "r²SCAN+rVV10", "program": "our DFT code", "energy_above_hull_meV_per_atom": 254, "magnetic_order": "none"}, "notes_on_the_results": {"notes": ["The remaining notes are on the crystal's structure and ground state.", "Its volume ends 6% smaller than in the measured structure from which it began. The calculation leaves out thermal and zero-point expansion.", "The crystal's relaxation began in space group P1 with 34 atoms in the primitive cell, and ended within 0.03 Å of the higher symmetry of space group P-1."]}, "run_times": {"this_property": ["Our DFT code, r²SCAN+rVV10 single point with Bader charges (34 atoms, 120 k-points): 28 s on 16 vCPUs (AMD EPYC)."]}}